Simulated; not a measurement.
{"reaction": "[Zn(H₂O)₆]²⁺ + NCS⁻ ⇌ [Zn(NCS)(H₂O)₅]⁺ + H₂O", "what": "Binding of NCS⁻, to give Zn(II) with 1 × thiocyanate, at a net charge of +1", "ligand": {"name": "thiocyanate", "as_a_neutral_molecule": "HNCS", "SMILES_without_its_movable_protons,_and_with_its_donors_numbered": "[S-:1]C#[N:2]"}, "about": "An equilibrium in water at 25 °C and infinite dilution, of the sort that decides what wet etches, cleans and polishes dissolve and keep in solution. A complex here has one central atom, and is given in its lowest form found, with whatever number of bound waters that has. Ions and ligands are crossed to fill series, so many of these species would really precipitate, polymerise or react further, or form too slowly to be seen, and none of that is considered.", "series": ["Binding of NCS⁻, to give M(II) with 1 × thiocyanate, at a net charge of +1", "Binding of L, with a charge of −1, to give Zn(II) with 1 × L, at a net charge of +1", "Binding of NCS⁻, to give Zn(II) with n × thiocyanate, at a net charge of +2 − n"], "method": {"solvent": "There are two models of the water, both inside a continuum. The fuller one gives each solute 12 explicit outer waters, beyond any that are bound to its centre. The other has no outer waters. The continuum has no hydrogen bonds, and hydrates small or highly charged ions too weakly, so without outer waters a reaction that neutralises charge is often too favourable by many powers of ten.", "structures": "The learned potential OrbMol-v2, with a cheap continuum and corrections from DFT, searched the number of bound waters, the donors, the protons' places, the shape and the conformation. The lowest forms were then relaxed in B3LYP-D4 by PySCF, in C-PCM water with SMD's radii, with def2-SVP on H to F, def2-TZVP on heavier atoms (less the main groups' f functions), and diffuse functions on N, chalcogens and halogens. They were ranked by their free energy in ωB97M-V, the main method, less 8 kJ/mol for each bound water, which is our estimate of its gain from outer waters. The lowest was given outer waters, as were any close second and any likely form with one or two more bound waters, which may last only among outer ones. The lowest of those was then taken, by that method and the potential's vibrations, or by DFT's own where those were in doubt. It's used in every method. The model with no outer waters uses the form from which that cluster was begun, which needn't be its own lowest. Except under its clusters, a species is described below as it is with no outer waters.", "outer_waters": "The learned potential searched about 250 arrangements of the outer waters on that form, and B3LYP-D4 relaxed the whole of the likeliest cluster in which the solute keeps its protons and ligands. Its vibrations are from one-sided differences of DFT's forces, less the potential's estimate of their anharmonic error. A solute X has the chemical potential of X(H₂O)₁₂, less that of (H₂O)₁₂ at a twelfth of the liquid's concentration. One minimum so stands for the liquid's many arrangements. Bound waters may come off as it relaxes, which leaves more than 12 outer ones, and those further ones are subtracted at water's own chemical potential. The solute's conformation isn't searched again among the waters, so it may keep an inner hydrogen bond that they would really open. A free ligand, or an ion with only water's ligands, usually has the mean of two or three independent searches. Any CCSD(T) value with outer waters is ωB97M-V's, plus what CCSD(T) changes in the reaction without them, in which each proton is for this counted as H₃O⁺ less H₂O. There is none if a species has another form among the waters.", "free_energies": "All methods share the terms for nuclear motion: a rigid rotor with B3LYP-D4's unscaled harmonic vibrations, from differences of its forces, with Grimme's free-rotor entropy for modes under about 100 cm⁻¹. Small imaginary wavenumbers, which waters' nearly free turns often give, count as real. The terms include the spin's multiplicity and the symmetry number, which for a complex and its clusters is that of its donors on the nearest ideal polyhedron, halved if it's chiral and its ligand isn't. A linear complex has the whole molecule's, if that is larger. Other forms, conformers and orbital degeneracy aren't counted. Solutes are at 1 mol/L, and water is the pure liquid.", "energies": "Final energies are single points by PySCF, in the def2-TZVPD basis with density fitting, in SMD's continuum of water at 25 °C, with SMD18's radii for Br and I and at least 2 Å for each metal. Elements past Kr have def2's scalar-relativistic core potentials, and there is no other relativity, no spin–orbit coupling and no counterpoise correction. The second continuum is C-PCM, with 1.2 times the van der Waals radii (1.32 Å for H, and at least 2.4 Å for metals) and no surface tensions. The values in a vacuum are on the same structures. There most ions with two or more negative charges don't bind their last electrons, which only the basis holds in. CCSD(T) is a composite estimate of its basis limit in a vacuum, with ωB97M-V's solvation energy added: Hartree–Fock in quadruple zeta, MP2's correlation extrapolated from triple and quadruple zeta (both by PySCF), and Psi4's DLPNO-CCSD(T) less its local MP2 in triple zeta, with its normal cut-offs, but for a tight one on pairs and looser ones on triples. The bases are jun-cc-pV(n+d)Z for H, B to F and Al to Cl, cc-pwCVnZ for the d block, and aug-cc-pwCVnZ less its highest diffuse shell for the heavier p block, with core potentials from Cu on. The d block's outer cores and the heavier p block's d shells are correlated, and other cores are frozen. On 14 small reactions of ours, the local approximation was 0.014 eV (0.6% of their mean size) from canonical CCSD(T) on average, and at most 0.04 eV (3%), and bound every complex a little too weakly.", "water": "With outer waters, a water molecule's chemical potential is the step from (H₂O)₁₂ to (H₂O)₁₃, by the means of about 16 searches of each. Without them, it's that of one molecule in the continuum, at 55.34 mol/L.", "properties": "Charges, spins and Wiberg's bond orders are of ωB97M-V's orbitals in SMD, in intrinsic atomic orbitals that are built on the free atoms' Hartree–Fock orbitals. The frontier levels are that calculation's too, where the lowest empty one is often a diffuse state, and the dipole is about the centre of mass.", "tests": "Of 464 species that were searched again with twice the starts, 13 came out over 14 kJ/mol lower with outer waters, which is 2.5 powers of ten in a constant, and 13 as much higher. The largest fall was 25 kJ/mol. Of 925 searches of outer waters on ions that had several, 1 ended over 25 kJ/mol above their middle one, or the lower of two. Such a stray is left out, but wouldn't be noticed in a complex with a ligand, which nearly always has only one. In 189 reactions with no outer waters, ωB97M-V/def2-QZVPPD was 2.9 kJ/mol from the main method on average (4.2% of their free energies' mean size). In 189 reactions with no outer waters, ωB97M-V by Psi4 was 0.9 kJ/mol from the main method on average (1.3% of their free energies' mean size).", "runs": "The runs below include those on rival forms, whose warnings needn't apply to the forms that are used."}, "results": [{"model": "with 12 outer waters", "equation": "[Zn(H₂O)₆]²⁺ + NCS⁻ ⇌ [Zn(NCS)(H₂O)₅]⁺ + H₂O", "known_error": "Against 553 binding constants that were measured, or follow from measured constants, ωB97M-V's values with 12 outer waters were 2.5 powers of ten off on average (50% of their mean size), with a mean error of +1.8. The other methods' average misses were: PBE0-D3(BJ) 3.3, r²SCAN-D4 2.9, CCSD(T) 2.5 (on 131). Between like-charged cases that differ only in the ion or the ligand, the 2741 changes were off by 67% of their measured mean size, and 92% of the 1754 of a power of ten or more had the right sign. Within one oxidation state, the 2708 changes were off by 67% of their measured mean size, and 92% of the 1736 of a power of ten or more had the right sign. The check of ωB97M-V, whose marks were 2 powers of ten, 50% and 85%, was missed. For the 270 with a ligand that we class, like this one, as binding by one donor, the mean error was +0.3, with a standard deviation of 1.9. For the 137 with this case's charges, the mean error was +1.3, with a standard deviation of 2.0. For the 45 with this ion, the mean error was +2.7, with a standard deviation of 2.1. For the 5 with this ligand, the mean error was +1.3, with a standard deviation of 2.1.", "scatter": "Independent searches of one solute's outer waters scatter by about 6 kJ/mol, which here is a standard deviation of about 1.3 in the value.", "log₁₀ K of binding": {"ωB97M-V": 3.3, "PBE0-D3(BJ)": 3.7, "r²SCAN-D4": 3.1, "CCSD(T)": 3.0}, "agreement": "The 4 methods agree in sign, and span 0.7, or 21% of ωB97M-V's value. They share the structures and the model of the water, whose errors aren't in that spread."}, {"model": "with no outer waters", "equation": "[Zn(H₂O)₆]²⁺ + NCS⁻ ⇌ [Zn(NCS)(H₂O)₅]⁺ + H₂O", "known_error": "Against 553 binding constants that were measured, or follow from measured constants, ωB97M-V's values with no outer waters were 9.3 powers of ten off on average (185% of their mean size), with a mean error of +9.3. The other methods' average misses were: PBE0-D3(BJ) 10.0, r²SCAN-D4 10.1, LC-ωPBE-D3(BJ) 10.4, CCSD(T) 9.1 (on 188). Between like-charged cases that differ only in the ion or the ligand, the 2741 changes were off by 121% of their measured mean size, and 93% of the 1754 of a power of ten or more had the right sign. Within one oxidation state, the 2708 changes were off by 120% of their measured mean size, and 93% of the 1736 of a power of ten or more had the right sign. The check of ωB97M-V, whose marks were 2 powers of ten, 50% and 85%, was missed. For the 270 with a ligand that we class, like this one, as binding by one donor, the mean error was +6.9, with a standard deviation of 5.1. For the 137 with this case's charges, the mean error was +7.7, with a standard deviation of 4.2. For the 45 with this ion, the mean error was +8.0, with a standard deviation of 5.3. For the 5 with this ligand, the mean error was +5.2, with a standard deviation of 1.6.", "log₁₀ K of binding": {"ωB97M-V": 5.1, "PBE0-D3(BJ)": 6.0, "r²SCAN-D4": 6.0, "LC-ωPBE-D3(BJ)": 6.0, "CCSD(T)": 4.8}, "agreement": "The 5 methods agree in sign, and span 1.2, or 24% of ωB97M-V's value. They share the structures and the model of the water, whose errors aren't in that spread.", "in_another_continuum": {"ωB97M-V in C-PCM": 5.5}}], "free_energy's_parts_kJ_per_mol": {"ωB97M-V energy in a vacuum": -743.3, "ωB97M-V SMD solvation": 705.5, "B3LYP-D4 nuclear motion, with spin and symmetry": 8.4, "total with no outer waters": -29.3, "ωB97M-V change to the model with outer waters": 10.5, "total with 12 outer waters": -18.8}, "species": [{"species": "[Zn(H₂O)₆]²⁺", "spin": "singlet", "coordination_number": 6, "shape": "octahedral", "bonds_to_the_centre": [{"donor": "H₂O", "B3LYP-D4_lengths_Å": [2.12, 2.12, 2.121, 2.125, 2.128, 2.128], "ωB97M-V_bond_orders": [0.11, 0.11, 0.11, 0.11, 0.11, 0.11]}], "ωB97M-V_charges_e": {"Zn": 1.58, "H₂O, on average": 0.07}, "most_positive_proton": {"on": "O", "ωB97M-V_charge_e": 0.436, "B3LYP-D4_bond_length_Å": 0.971}, "ωB97M-V_levels_eV": {"highest filled": -12.048, "lowest empty": 0.319}, "ωB97M-V_dipole_D": 6.14, "ωB97M-V_SMD_solvation_energy_kJ_per_mol": -912.2, "CCSD_T1_diagnostic": 0.0096, "B3LYP-D4_zero_point_energy_kJ_per_mol": 382.4, "B3LYP-D4_symmetric_stretch_of_the_bonds_to_the_centre_cm⁻¹": 347, "symmetry_number": 24, "searched": {"relaxations by the learned potential": 264, "constitutions ranked by DFT": 9, "forms that DFT began to relax": 6}, "other_forms": [{"form": "[Zn(H₂O)₅]²⁺", "spin": "singlet", "shape": "trigonal bipyramidal", "donors": {"H₂O": 5}, "free_energy_above_it_with_no_outer_waters_kJ_per_mol": {"ωB97M-V": 15.4, "PBE0-D3(BJ)": 12.4, "r²SCAN-D4": 18.5, "LC-ωPBE-D3(BJ)": 10.0}}], "its_clusters_with_outer_waters": [{"hydrogen_bonds_given_to_the_outer_waters": 12, "hydrogen_bonds_taken_from_them": 5, "ωB97M-V_charge_on_them_e": 0.56, "B3LYP-D4_bonds_to_the_centre_Å": {"H₂O": [2.102, 2.126, 2.15, 2.161, 2.169, 2.171]}, "ωB97M-V_chemical_potential_less_that_with_no_outer_waters_kJ_per_mol": -14.2}, {"hydrogen_bonds_given_to_the_outer_waters": 12, "hydrogen_bonds_taken_from_them": 5, "ωB97M-V_charge_on_them_e": 0.54, "B3LYP-D4_bonds_to_the_centre_Å": {"H₂O": [2.125, 2.137, 2.139, 2.141, 2.162, 2.184]}, "ωB97M-V_chemical_potential_less_that_with_no_outer_waters_kJ_per_mol": -15.3}, {"hydrogen_bonds_given_to_the_outer_waters": 11, "hydrogen_bonds_taken_from_them": 4, "ωB97M-V_charge_on_them_e": 0.56, "B3LYP-D4_bonds_to_the_centre_Å": {"H₂O": [2.119, 2.123, 2.126, 2.138, 2.162, 2.198]}, "ωB97M-V_chemical_potential_less_that_with_no_outer_waters_kJ_per_mol": -17.9}]}, {"species": "NCS⁻", "spin": "singlet", "ωB97M-V_most_negative_donor's_charge_e": -0.61, "ωB97M-V_levels_eV": {"highest filled": -8.146, "lowest empty": 1.09}, "ωB97M-V_dipole_D": 2.58, "ωB97M-V_SMD_solvation_energy_kJ_per_mol": -224.2, "CCSD_T1_diagnostic": 0.0158, "B3LYP-D4_zero_point_energy_kJ_per_mol": 22.8, "symmetry_number": 1, "searched": {"relaxations by the learned potential": 88, "constitutions ranked by DFT": 1, "forms that DFT began to relax": 1}, "its_clusters_with_outer_waters": [{"hydrogen_bonds_given_to_the_outer_waters": 0, "hydrogen_bonds_taken_from_them": 6, "ωB97M-V_charge_on_them_e": -0.23, "ωB97M-V_chemical_potential_less_that_with_no_outer_waters_kJ_per_mol": -6.0}, {"hydrogen_bonds_given_to_the_outer_waters": 0, "hydrogen_bonds_taken_from_them": 4, "ωB97M-V_charge_on_them_e": -0.2, "ωB97M-V_chemical_potential_less_that_with_no_outer_waters_kJ_per_mol": -6.0}, {"hydrogen_bonds_given_to_the_outer_waters": 0, "hydrogen_bonds_taken_from_them": 4, "ωB97M-V_charge_on_them_e": -0.2, "ωB97M-V_chemical_potential_less_that_with_no_outer_waters_kJ_per_mol": -1.1}]}, {"species": "[Zn(NCS)(H₂O)₅]⁺", "spin": "singlet", "coordination_number": 6, "shape": "octahedral", "opposite_each_other": ["H₂O and H₂O", "H₂O and H₂O", "H₂O and N of NCS"], "bonds_to_the_centre": [{"donor": "N of NCS", "B3LYP-D4_lengths_Å": [2.001], "ωB97M-V_bond_orders": [0.2]}, {"donor": "H₂O", "B3LYP-D4_lengths_Å": [2.157, 2.161, 2.163, 2.165, 2.174], "ωB97M-V_bond_orders": [0.1, 0.11, 0.1, 0.1, 0.1]}], "ωB97M-V_charges_e": {"Zn": 1.56, "NCS": -0.88, "H₂O, on average": 0.06}, "most_positive_proton": {"on": "O", "ωB97M-V_charge_e": 0.433, "B3LYP-D4_bond_length_Å": 0.971}, "ωB97M-V_levels_eV": {"highest filled": -8.733, "lowest empty": 0.403}, "ωB97M-V_dipole_D": 20.56, "ωB97M-V_SMD_solvation_energy_kJ_per_mol": -400.1, "CCSD_T1_diagnostic": 0.0121, "B3LYP-D4_zero_point_energy_kJ_per_mol": 345.4, "symmetry_number": 4, "searched": {"relaxations by the learned potential": 176, "constitutions ranked by DFT": 17, "forms that DFT began to relax": 9}, "other_forms": [{"form": "[Zn(NCS)(H₂O)₄]⁺", "spin": "singlet", "shape": "trigonal bipyramidal", "donors": {"N of NCS": 1, "H₂O": 4}, "free_energy_above_it_with_no_outer_waters_kJ_per_mol": {"ωB97M-V": 3.5, "PBE0-D3(BJ)": -0.6, "r²SCAN-D4": 4.6, "LC-ωPBE-D3(BJ)": -2.9}}, {"form": "[Zn(NCS)(H₂O)₃]⁺", "spin": "singlet", "shape": "tetrahedral", "donors": {"N of NCS": 1, "H₂O": 3}, "free_energy_above_it_with_no_outer_waters_kJ_per_mol": {"ωB97M-V": 13.6, "PBE0-D3(BJ)": 5.7, "r²SCAN-D4": 17.1, "LC-ωPBE-D3(BJ)": 1.1}}], "B3LYP-D4_harmonic_wavenumbers_cm⁻¹": "27 31 42 68 84 90 96 113 115 120 129 135 140 144 153 160 192 218 271 283 286 324 390 400 406 415 427 488 488 531 541 544 564 569 848 1573 1577 1579 1579 1580 2149 3748 3749 3750 3752 3753 3825 3825 3826 3828 3829", "B3LYP-D4_atoms_Å": "Zn 0.000 0.000 0.000; S -1.932 -3.923 1.996; C -1.278 -2.593 1.332; N -0.803 -1.624 0.849; O 0.920 1.725 -0.921; O -1.430 1.403 0.822; O 1.267 0.459 1.684; O -1.247 -0.143 -1.761; O 1.601 -1.064 -1.016; H 1.377 1.541 -1.757; H 0.299 2.445 -1.120; H -1.026 2.164 1.271; H -2.029 1.787 0.160; H 2.064 0.967 1.463; H 1.584 -0.319 2.170; H -0.823 0.142 -2.587; H -1.580 -1.037 -1.941; H 2.466 -0.962 -0.587; H 1.446 -2.022 -1.045", "its_clusters_with_outer_waters": [{"hydrogen_bonds_given_to_the_outer_waters": 9, "hydrogen_bonds_taken_from_them": 5, "ωB97M-V_charge_on_them_e": 0.4, "B3LYP-D4_bonds_to_the_centre_Å": {"N of NCS": [2.072], "H₂O": [2.134, 2.14, 2.144, 2.175, 2.202]}, "ωB97M-V_chemical_potential_less_that_with_no_outer_waters_kJ_per_mol": -18.7}], "the_first_cluster's_B3LYP-D4_atoms_Å": "Zn 0.000 0.000 0.000; S -0.417 -4.285 1.888; C -0.678 -2.829 1.196; N -0.821 -1.772 0.693; O 0.957 1.759 -0.766; O -1.565 1.171 0.871; O 1.143 0.227 1.836; O -1.269 -0.080 -1.797; O 1.549 -1.050 -1.024; H 1.366 1.651 -1.664; H 0.408 2.586 -0.818; H -1.275 1.714 1.639; H -2.030 1.755 0.238; H 1.952 0.762 1.670; H 1.451 -0.625 2.251; H -0.769 -0.139 -2.664; H -1.829 -0.871 -1.762; H 2.464 -0.733 -0.824; H 1.584 -2.017 -0.849; O 2.113 1.476 -3.214; H 2.262 2.309 -3.686; H 2.996 1.017 -3.178; O 4.129 -0.349 -0.348; H 3.950 0.439 0.209; H 4.211 -1.133 0.248; O 2.062 -2.051 2.957; H 2.809 -2.298 2.356; H 1.416 -2.771 2.849; O 3.991 -2.648 1.104; H 3.397 -3.162 0.512; H 4.746 -3.239 1.334; O -0.398 2.110 3.159; H 0.091 2.947 3.144; H 0.251 1.431 2.860; O 3.113 1.880 0.901; H 3.392 2.732 1.268; H 2.390 2.066 0.253; O 6.137 -4.222 1.835; H 5.870 -5.098 2.156; H 6.752 -4.408 1.109; O -0.550 3.988 -1.029; H -1.399 3.523 -1.214; H -0.694 4.453 -0.191; O 0.125 -0.178 -4.058; H -0.339 0.209 -4.815; H 0.867 0.446 -3.856; O 4.418 0.093 -3.007; H 5.230 0.592 -3.179; H 4.427 -0.097 -2.037; O 1.973 -3.755 -0.453; H 1.324 -4.167 0.151; H 2.091 -4.387 -1.179; O -2.636 2.279 -1.460; H -3.557 2.311 -1.757; H -2.267 1.414 -1.760"}], "run_times": ["a search by a learned potential (OrbMol-v2, with a cheap continuum), with single points by B3LYP-D4 in C-PCM water in PySCF, 3 runs (3 to 22 atoms): 18 to 226 s each on 8 vCPUs (AMD EPYC).", "relaxation of the likeliest forms by B3LYP-D4 in C-PCM water, in PySCF, 2 runs (19 atoms): 412 to 790 s each on 8 vCPUs (AMD EPYC).", "a search by a learned potential (OrbMol-v2, with a cheap continuum), with single points and forces by B3LYP-D4 in C-PCM water in PySCF, 2 runs (19 atoms): 164 to 488 s each on 8 vCPUs (AMD EPYC).", "relaxation of the likeliest forms by B3LYP-D4 in C-PCM water, in PySCF, 2 runs (3 atoms): 17 to 25 s each on 4 vCPUs (AMD EPYC).", "vibrations by B3LYP-D4 in C-PCM water, in PySCF, 2 runs (3 atoms): 5 to 11 s each on 4 vCPUs (AMD EPYC).", "def2-TZVPD single points in PySCF, in four functionals in SMD water, and in ωB97M-V also in C-PCM and a vacuum, 9 runs (3 to 19 atoms): 11 to 802 s each on 4 vCPUs (AMD EPYC).", "vibrations by B3LYP-D4 in C-PCM water, in PySCF, 5 runs (13 to 19 atoms): 155 to 450 s each on 16 vCPUs (AMD EPYC, Intel Xeon).", "a search of outer waters by a learned potential (OrbMol-v2, with a cheap continuum), 7 runs (39 to 55 atoms): 402 to 1,092 s each on 32 vCPUs (AMD EPYC, Intel Xeon).", "relaxation with outer waters by B3LYP-D4 in C-PCM water, in PySCF, 7 runs (39 to 55 atoms): 302 to 756 s each on 16 vCPUs (AMD EPYC).", "vibrations with outer waters by B3LYP-D4 in C-PCM water, in PySCF, 11 runs (39 to 55 atoms): 837 to 2,488 s each on 32 vCPUs (AMD EPYC, Intel Xeon).", "def2-TZVPD single points in PySCF, in three functionals in SMD water, 3 runs (55 atoms): 1,024 to 1,275 s each on 16 vCPUs (AMD EPYC, Intel Xeon).", "def2-TZVPD single points in PySCF, in three functionals in SMD water, 3 runs (39 atoms): 801 to 912 s each on 8 vCPUs (AMD EPYC).", "def2-TZVPD single points in PySCF, in three functionals in SMD water (55 atoms): 643 s on 32 vCPUs (AMD EPYC)."]}